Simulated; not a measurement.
{"formula": "Ti(AsO4)F", "space_group": "C2/c", "property": "spin–orbit splittings at the band edges", "method": {"name": "r²SCAN with spin–orbit coupling", "program": "dft", "known_error": "In our tests on 11 semiconductors with no atom heavier than tellurium, r²SCAN's split-off energies were typically 5% under the measured ones (in Carrier and Wei, arXiv:cond-mat/0403409), while its gaps are usually too narrow, and its spin splittings have had only one test against measurement (Sakano et al., arXiv:1205.3005)."}, "notes": ["The bands, and so the gap, were made self-consistent with spin–orbit coupling, with no atom moved.", "The crystal has an inversion, which with time reversal keeps every level twofold, so no band's spins are split.", "Coordinates of k are in the reciprocal axes of the conventional cell.", "The remaining notes are on the crystal's structure and ground state.", "In a wide-gap oxide of Ti, V, Nb, Ta, Mo or W, the gap in r²SCAN is typically 0 to 15% below the measured edge of absorption, by our tests."], "values": {"r²SCAN_gap_without_the_coupling_eV": 3.26, "r²SCAN_gap_with_the_coupling_eV": 3.26, "valence_top_at": "Γ", "conduction_bottom_at": "zone-boundary point k = (0, 1, 0)", "valence_spin_splitting_meV": 0, "valence_spin_splitting_coefficient_α_eV_Å": 0, "conduction_spin_splitting_meV": 0, "conduction_spin_splitting_coefficient_α_eV_Å": 0}, "structure": {"cell": {"a": 7.58, "b": 7.289, "c": 7.474, "beta": 119.65}, "sites": [["Ti", "4c", 0.25, 0.25, 0], ["As", "4e", 0, 0.1342, 0.25], ["O", "8f", 0.1156, 0.2702, 0.1589], ["O", "8f", 0.1716, -0.0007, 0.9412], ["F", "4e", 0, 0.6797, 0.25]], "relaxed_in": "r²SCAN", "starting_structure": "a guess, made by putting other elements into another crystal's structure, and relaxing or resizing it with learned potentials"}, "ground_state": {"method": "r²SCAN", "program": "dft", "energy_above_hull_meV_per_atom": 0, "magnetic_order": "none"}, "notes_on_the_results": {"notes": ["Without the coupling, neither edge is a threefold level that lies clear of the other bands, so no split-off energy is given."]}, "run_times": {"this_property": ["r²SCAN+SOC single point with band energies (14 atoms, 63 k-points, with a search for the band edges over many further k-points): 15 s on 16 vCPUs (AMD EPYC)."]}}